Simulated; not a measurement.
{"formula": "SrCaZr2O6", "space_group": "Cmmm", "property": "lattice thermal conductivity", "of": {"temperature_K": 300}, "method": {"name": "harmonic phonons by finite displacements in r²SCAN", "program": "Our DFT code for the forces and phonopy 4.13 for the interpolation, with our own scripts for the force constants and sums", "known_error": "In our tests of r²SCAN, 11 of 136 crystals with a measured structure had an imaginary mode, and in 7 crystals whose lowest mode was at 20i to 73i cm⁻¹, VASP's lay within 9 cm⁻¹ of it."}, "notes": ["Wavevectors q are in the reciprocal axes of the conventional cell.", "The remaining notes are on the crystal's structure and ground state.", "The gap in r²SCAN is typically 20 to 30% too narrow, by our tests."], "caution": "Some of these results are doubtful; see the notes after them.", "structure": {"cell": {"a": 8.048, "b": 8.118, "c": 4.16}, "sites": [["Sr", "2a", 0, 0, 0], ["Ca", "2b", 0.5, 0, 0], ["Zr", "4f", 0.25, 0.25, 0.5], ["O", "4e", 0.25, 0.25, 0], ["O", "4h", 0.3187, 0, 0.5], ["O", "4j", 0, 0.1853, 0.5]], "relaxed_in": "r²SCAN", "starting_structure": "a calculated one from the Alexandria database"}, "values": {"conductivity_W_per_m_K": null}, "ground_state": {"method": "r²SCAN", "program": "our DFT code", "energy_above_hull_meV_per_atom": 56, "magnetic_order": "none"}, "notes_on_the_results": {"notes": ["No conductivity was calculated, since the Boltzmann equation needs every phonon to be real.", "There are imaginary modes at 7 of the 8 wavevectors that were calculated. The lowest calculated mode is 178i cm⁻¹ at q = (0, 0, 1/2). It has 92% of its kinetic energy on O. O moves furthest. So the crystal would distort at 0 K, unless zero-point motion prevents it. Heat can make such a structure stable, which harmonic phonons can't show."]}, "run_times": {"this_property": ["Our DFT code, r²SCAN single point, 54 runs: from 7 s (10 atoms, 64 k-points) to 27 s (20 atoms, 32 k-points) on 4 vCPUs (AMD EPYC), summing to 15 min.", "Our DFT code, r²SCAN single point, 18 runs (40 atoms, 16 k-points): 9 to 18 s each on 16 vCPUs (AMD EPYC), summing to 4.2 min.", "Our DFT code, r²SCAN DFPT permittivity and Born charges with their ground state (10 atoms, 64 k-points, further k-points of its own for the field's response): 18 s on 4 vCPUs (AMD EPYC).", "phonopy, phonon spectrum and thermal properties from given force constants (10 atoms): 3 s on 4 vCPUs (AMD EPYC).", "phonopy, phonon density of states from given force constants (10 atoms): 2 s on 4 vCPUs (Intel Xeon).", "Together these used 2.1 vCPU-hours."]}}